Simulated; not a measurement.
{"formula": "MgZrRhCu", "space_group": "F-43m", "property": "Bader charges", "method": {"name": "r²SCAN, with Bader's analysis of the density", "program": "our DFT code", "known_error": "In our tests on over 100 crystals, our DFT code's and VASP's mean charges of an element differed by 0.01 e in the median, and by about 0.3 e at most, in perchlorates, where our DFT code's match a calculation with all the electrons."}, "notes": ["A Bader charge is not an oxidation state: in a salt it's usually smaller, and in an alloy it also counts how the atoms share the space.", "Our own script averages the atoms' charges, and gives any maximum of the density on a bond between two like atoms of a non-metal or metalloid to those atoms.", "Electrons between the atoms, as in an electride, count as an atom's unless the density has a maximum there."], "values": {"mean_charges_e": {"Mg": 1.57, "Zr": 1.54, "Rh": -2.06, "Cu": -1.06}, "mean_basin_volumes_Å3": {"Mg": 5.5, "Zr": 14.1, "Rh": 26.4, "Cu": 19.1}}, "structure": {"cell": {"a": 6.384}, "sites": [["Mg", "4a", 0, 0, 0], ["Zr", "4b", 0.5, 0.5, 0.5], ["Rh", "4c", 0.25, 0.25, 0.25], ["Cu", "4d", 0.75, 0.75, 0.75]], "relaxed_in": "r²SCAN", "starting_structure": "a calculated one from the Alexandria database"}, "ground_state": {"method": "r²SCAN", "program": "our DFT code", "energy_above_hull_meV_per_atom": 74, "magnetic_order": "none"}, "run_times": {"this_property": ["Our DFT code, r²SCAN single point with Bader charges (4 atoms, 15×15×15 k-mesh): 14 s on 4 vCPUs (AMD EPYC)."]}}